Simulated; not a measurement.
{"formula": "TlTiSnCl6", "space_group": "C2/c", "property": "electric field gradients and quadrupole couplings", "method": {"name": "r²SCAN+U+rVV10 (U = 1.4 eV on Ti)", "program": "dft", "known_error": "In our tests on 74 crystals, none a known magnet or with a U, 83 quadrupole couplings lay typically 10% from the measured ones, but small ones can be far off, and in four salts with nearly degenerate d orbitals Fe's Mössbauer splittings were mostly 1.6 to 3 times too large."}, "notes": ["The gradients are for atoms at rest. Vzz is the tensor's principal value of largest size. A coupling is the size of eQVzz/h, for the isotope's tabulated quadrupole moment Q (Stone, IAEA, INDC(NDS)-0833, 2021). A site's number counts its element's sites in the structure's order.", "Spin–orbit coupling is left out, which can move the gradients at and beside Tl and Sn. In our tests it moved some heavy elements' by next to nothing, and Bi's in Bi₂Se₃ by over half.", "We haven't compared a gradient at Tl with measurement, so the known error doesn't cover it.", "The gradients are those of the magnetic state, whose order, uneven filling of the orbitals or slight distortion can give a site a gradient or an asymmetry that the structure's symmetry forbids. Where it makes a site's atoms differ, the largest is given. An NQR line leaves out the hyperfine field of that order, which would split it.", "The remaining notes are on the crystal's structure and ground state.", "In our tests on five chlorides and bromides, the gap in r²SCAN with a U was up to 1.5 eV too narrow.", "r²SCAN+U+rVV10 can choose the wrong magnetic order, or give one to a crystal that really has none.", "A U can give moments to a compound with one d electron that really has none, as it does the metal SrVO₃, and VO₂, whose ions really pair.", "With a U, an order of the d orbitals can distort a crystal far more than it really does."], "caution": "Some of these results are doubtful; see the notes after them.", "values": {"sites": {"Tl": {"Vzz_1e21_V_per_m2": 7.86, "asymmetry": 0.69}, "Ti": {"Vzz_1e21_V_per_m2": 6.0, "asymmetry": 0.03, "isotope": "49Ti", "quadrupole_coupling_size_MHz": 35.8, "highest_NQR_line_MHz": 7.67}, "Sn": {"Vzz_1e21_V_per_m2": -6.01, "asymmetry": 0.93}, "Cl1": {"Vzz_1e21_V_per_m2": -8.43, "asymmetry": 0.43, "Vzz_axis": "at 89° to its shortest bond (to Ti)", "isotope": "35Cl", "quadrupole_coupling_size_MHz": 16.6, "highest_NQR_line_MHz": 8.58}, "Cl2": {"Vzz_1e21_V_per_m2": -8.46, "asymmetry": 0.3, "Vzz_axis": "at 90° to its shortest bond (to Ti)", "isotope": "35Cl", "quadrupole_coupling_size_MHz": 16.7, "highest_NQR_line_MHz": 8.47}, "Cl3": {"Vzz_1e21_V_per_m2": 6.24, "asymmetry": 0.58, "Vzz_axis": "towards a neighbouring Ti", "isotope": "35Cl", "quadrupole_coupling_size_MHz": 12.3, "highest_NQR_line_MHz": 6.51}}}, "structure": {"cell": {"a": 7.5, "b": 11.019, "c": 12.665, "beta": 92.72}, "sites": [["Tl", "4a", 0, 0, 0], ["Ti", "4e", 0, 0.338, 0.25], ["Sn", "4e", 0, 0.6916, 0.25], ["Cl", "8f", 0.1443, 0.4963, 0.8557], ["Cl", "8f", 0.179, 0.1899, 0.3564], ["Cl", "8f", 0.223, 0.3327, 0.1222]], "relaxed_in": "r²SCAN+U+rVV10 (U = 1.4 eV on Ti)", "starting_structure": "a calculated one from the Alexandria database"}, "ground_state": {"method": "r²SCAN+U+rVV10", "program": "dft", "energy_above_hull_meV_per_atom": 44, "magnetic_order": "ferromagnetic", "kind_of_order_is_decided_in_this_method": false}, "notes_on_the_results": {"notes": ["By Löwdin's projections, Cl1's p orbital along the axis of Vzz holds 1.92 electrons, and the two across it 1.76 each on average; Cl2's p orbital along the axis of Vzz holds 1.93 electrons, and the two across it 1.77 each on average; Cl3's p orbital along the axis of Vzz holds 1.75 electrons, and the two across it 1.86 each on average. These counts move charge from anions to cations, so they compare only between sites with like neighbours, and to about 0.03 electron. In our tests an imbalance of under 0.2 electron followed the gradient poorly.", "Where the asymmetry is near 1, Vzz's sign and axis say little.", "The remaining notes are on the crystal's structure and ground state.", "The crystal's relaxation moved far from the starting structure.", "The crystal's relaxation began in space group P-31c with 18 atoms in the primitive cell, and didn't keep that symmetry.", "The magnetic order is undecided, since the lowest states are too close to rank with confidence.", "The gap depends on the order: in r²SCAN+U+rVV10 and on the same k-points, another state, with opposed spins and no net moment, has a gap that is 0.15 eV wider.", "The electrons with a U may settle in several states, and this is the lowest that a search found in this cell."]}, "run_times": {"this_property": ["r²SCAN+U+rVV10 single point with electric field gradients (18 atoms, 96 k-points, spin-polarised): 26 s on 16 vCPUs (AMD EPYC).", "r²SCAN+U+rVV10 single point (18 atoms, 96 k-points, spin-polarised): 95 s on 16 vCPUs (Intel Xeon).", "Together these used 32 vCPU-minutes."]}}